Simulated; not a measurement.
{"formula": "CeScSb", "space_group": "I4/mmm", "property": "optical response and colour of a metal", "method": {"name": "r²SCAN+rVV10", "program": "dft", "known_error": "In our tests on 21 metals, its reflectance near 633 nm missed the measured one by 4 percentage points in the median, but by 19 to 28 in copper, TiN and AuAl₂, and in an earlier test by 38 in VN."}, "notes": ["The spectrum is that of independent particles, without local fields or spin–orbit coupling. The free electrons' damping isn't calculated, but taken as 0.1 eV. The transitions between bands are smeared by 0.1 eV, and their lifetimes, which would smooth peaks and dips, are left out.", "A reflectance is a flat surface's at normal incidence, and the colour is that of its mirror reflection in daylight. They and ε are means over polarisations. The film is free-standing and has that mean ε, and the sunlight is AM1.5G. The sphere is far smaller than the wavelength, and a value for a range is a mean over photon energy. The dip is the lowest clear local minimum from 390 to 750 nm, and its place is only rough.", "These are the figures of the magnetic order that is given, and can change much with that order. The plasma energy and colour can be far off if the moments are false. Correlation, which makes the electrons of a narrow f band heavier, is left out, so the real plasma energies are probably lower. r²SCAN+rVV10 misplaces the f levels of Ce, so the transitions from or to them are unreliable.", "The lowest plasmon is taken as the first energy at which ε₁ rises through zero with an ε₂ under 2, or under 5 if that zero is sharp. The strongest peak of energy loss can lie far higher. Over 8 eV ε₁ often grazes zero, so the plasmon can be many eV wide, and another zero could have counted. Its energy hasn't been tested against measurement.", "The remaining notes are on the crystal's structure and ground state.", "r²SCAN leaves the 4f electron of trivalent Ce at the Fermi level, which can make an insulator a metal. A partly filled 4f shell has several states in r²SCAN, and a calculation can end in one that is up to 0.1 eV per atom above the lowest.", "r²SCAN+rVV10 can give a metal moments that are too large, or that the real one lacks, and can choose the wrong order."], "caution": "The crystal's structure or ground state is in some doubt; see the notes after the results.", "values": {"unscreened_plasma_energy_of_free_electrons_eV": 2.18, "least_unscreened_plasma_energy_over_polarisations_eV": 1.5, "polarisation_of_plasmon_and_onset": "across c", "lowest_plasmon_eV": 14.09, "interband_onset_eV": null, "reflectance_percent": {"450 nm": 40, "550 nm": 33, "633 nm": 32, "650 nm": 32}, "permittivity_at_633_nm": {"ε1": 5.7, "ε2": 7.9}, "dip_in_reflectance": {"wavelength_nm": 580, "reflectance_percent": 31}, "interband_ε2": {"0.5 eV": 32, "0.75 eV": 20, "1 eV": 15, "1.25 eV": 15, "1.5 eV": 12, "2 eV": 7.6, "3 eV": 12, "5 eV": 7.5}, "colour_CIELAB": {"L*": 64, "a*": 1, "b*": -9, "C*": 9}, "sunlight_absorbed_by_an_opaque_piece_percent": 59, "daylight_through_a_10_nm_film_percent": 45, "width_of_hyperbolic_range_eV": 0.0, "absorption_of_a_small_sphere_in_water_um2_per_um3": {"400 to 700 nm": 12, "700 to 1350 nm": 8.6}, "mean_interband_ε2_from_800_to_2500_nm": 17}, "structure": {"cell": {"a": 4.446, "c": 16.945}, "sites": [["Ce", "4e", 0, 0, 0.1787], ["Sc", "4c", 0, 0.5, 0], ["Sb", "4e", 0, 0, 0.3768]], "relaxed_in": "r²SCAN+rVV10", "starting_structure": "a calculated one from the Materials Project"}, "ground_state": {"method": "r²SCAN+rVV10", "program": "dft", "energy_above_hull_meV_per_atom": 0, "magnetic_order": "ferromagnetic"}, "notes_on_the_results": {"notes": ["The free electrons' plasma energy is 2.18 eV (2.5 across c and 1.5 along c). The plasmon is given for light polarised across c, where the crystal conducts best. That polarisation's ε₁ first rises through zero at 0.77 eV, but with an ε₂ of 18 that is too damped to count as a plasmon. The lowest zero that is sharp, or has little loss, is the plasmon at 14.09 eV.", "Up to 8 eV, the mean ε₂ of the transitions between bands has a local peak of 13 at 2.9 eV. For light polarised across c, the ε₂ of the transitions between bands is already over 1 at 0.3 eV, the lowest energy that is looked at, so no onset is given. A clear window, in which it stays under 1 just above the plasmon, is looked for only where the plasmon lies under 5 eV.", "Between 0.5 and 5 eV, a small sphere of it in water absorbs with its most prominent peak at 1.61 eV, where its cross-section for each volume is 12 μm² per μm³ and ε is 0.77 + 9.5i for the polarisation that absorbs most. By 5 eV that cross-section has risen further, to 59. The sphere's plasmon needs ε₁ near −3.5 and a small ε₂.", "From 5.60 eV to 6.30 eV, ε₁ is negative for one polarisation and positive for another, and that is the widest of several such stretches. But to count as hyperbolic it has to be larger in size than ε₂ in both, and no such range is 0.05 eV wide. Within that stretch it comes nearest at 6.16 eV, where ε is −1.2 + 7.9i across c and 1.3 + 8.6i along c.", "The remaining notes are on the crystal's structure and ground state.", "An estimate puts this formula's other structure higher. It rests on a stored DFT result in the DFT code's r²SCAN, shifted by a fit to the scale of the DFT code's r²SCAN+rVV10. Only the shift depends on a structure that a learned potential relaxed.", "A further run with spin–orbit coupling ended with markedly other moments than the ground state's, which may or may not be the coupling's doing."]}, "run_times": {"this_property": ["r²SCAN+rVV10 single point with independent-particle optics (6 atoms, 512 k-points, 81 empty bands, spin-polarised): 20 min on 4 vCPUs (AMD EPYC)."]}}